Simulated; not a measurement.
{"series": "Monolayers with Ir on the site of a cation beside a vacancy on the site of an anion", "what_changes": "the host", "about": "These values are gathered from the members' own records, and the series may have further members that aren't given here. A pair of members is compared in the methods that have both. The methods disagree on it if two put it in opposite orders, each by more than any stated margin, and it's otherwise too close to tell if one is within that margin. Signs are counted likewise. A percentage is null where the mean size is within the margin. Agreement between methods doesn't show that they're right.", "quantities": [{"quantity": "the neutral defect's formation energy, with every element from its own phase, in eV", "methods_and_checks": ["Plane-wave DFT, of single defects or pairs in free-standing monolayers, in cells of 72 to 252 sites at Γ, with no spin–orbit coupling. Each charge's lowest shape and spin was searched for, and charged cells are corrected to a lone defect. HSE06, r²SCAN+rVV10 and rev-vdW-DF2 are relaxed on their own lattices. The screened hybrid, whose exact exchange follows the sheet's screening, is a single point on HSE06's structure. X_Y is X on a site of Y, v a vacancy, ad an adatom and i an interstitial. The levels missed their lab check, by about 15% of the gap against 12 that were measured on substrates, and ordered those no better than chance. HSE06's type of doping was right in 24 of 26 cases. No formation energy was checked against a measurement."], "members": [{"member": "Ir_Pt–v_Se in PtSe₂", "note": "Its reservoir is a metal that HSE06 suits poorly. The defect overlaps its images, so this value depends on the cell's size. In r²SCAN+rVV10 it moves by +0.14 eV from Γ to the zone's boundary.", "HSE06": 2.51, "r²SCAN+rVV10": 2.68, "rev-vdW-DF2": 2.5}, {"member": "Ir_Pt–v_S in PtS₂", "note": "Its reservoir is a metal that HSE06 suits poorly.", "HSE06": 2.33, "r²SCAN+rVV10": 2.51, "rev-vdW-DF2": 2.37}, {"member": "Ir_Pd–v_Se in PdSe₂", "note": "Its reservoir is a metal that HSE06 suits poorly. At the charge 0, r²SCAN+rVV10 has another shape or spin than HSE06, and rev-vdW-DF2 starts from that. At the charge 0 the same atoms were 0.1 eV lower as another defect, in r²SCAN+rVV10, which isn't counted. In HSE06 at the charges 0 and +1 the empty site lies about 3.6 Å from the Ir's, and not among its nearest at 2.4 Å, so the pair's name fits loosely.", "HSE06": 3.68, "r²SCAN+rVV10": 3.58, "rev-vdW-DF2": 3.43}, {"member": "Ir_Pd–v_S in PdS₂", "note": "Its reservoir is a metal that HSE06 suits poorly. In HSE06 at the charges 0 and +1 the empty site lies about 3.4 Å from the Ir's, and not among its nearest at 2.3 Å, so the pair's name fits loosely.", "HSE06": 3.38, "r²SCAN+rVV10": 3.2, "rev-vdW-DF2": 3.1}], "agreement": {"margin": 0.1, "all methods": {"on_each_member's_sign": {"agree": 4, "disagree": 0}, "on_each_pair's_order": {"agree": 6, "disagree": 0}}, "r²SCAN+rVV10 against HSE06": {"on_each_member's_sign": {"agree": 4, "disagree": 0}, "on_each_pair's_order": {"agree": 6, "disagree": 0}, "mean_difference": 0.0175, "mean_absolute_difference_as_percent_of_the_mean_size": 5.3, "mean_absolute_difference_in_changes_between_members_as_percent_of_their_mean_size": 27.4}, "rev-vdW-DF2 against HSE06": {"on_each_member's_sign": {"agree": 4, "disagree": 0}, "on_each_pair's_order": {"agree": 6, "disagree": 0}, "mean_difference": -0.125, "mean_absolute_difference_as_percent_of_the_mean_size": 4.9, "mean_absolute_difference_in_changes_between_members_as_percent_of_their_mean_size": 24.4}}}, {"quantity": "the (+1/0) level, in eV above the middle of each method's own gap", "methods_and_checks": ["Plane-wave DFT, of single defects or pairs in free-standing monolayers, in cells of 72 to 252 sites at Γ, with no spin–orbit coupling. Each charge's lowest shape and spin was searched for, and charged cells are corrected to a lone defect. HSE06, r²SCAN+rVV10 and rev-vdW-DF2 are relaxed on their own lattices. The screened hybrid, whose exact exchange follows the sheet's screening, is a single point on HSE06's structure. X_Y is X on a site of Y, v a vacancy, ad an adatom and i an interstitial. The levels missed their lab check, by about 15% of the gap against 12 that were measured on substrates, and ordered those no better than chance. HSE06's type of doping was right in 24 of 26 cases. No formation energy was checked against a measurement."], "members": [{"member": "Ir_Pt–v_Se in PtSe₂", "note": "HSE06's gap is 1.98 eV.", "HSE06": -0.75, "screened hybrid": -0.74, "r²SCAN+rVV10": -0.77, "rev-vdW-DF2": -0.66}, {"member": "Ir_Pt–v_S in PtS₂", "note": "HSE06's gap is 2.69 eV.", "HSE06": -0.92, "screened hybrid": -0.94, "r²SCAN+rVV10": -0.91, "rev-vdW-DF2": -0.8}, {"member": "Ir_Pd–v_Se in PdSe₂", "note": "HSE06's gap is 2.21 eV. At the charge 0, r²SCAN+rVV10 has another shape or spin than HSE06, and rev-vdW-DF2 starts from that. At the charge 0 the same atoms were 0.1 eV lower as another defect, in r²SCAN+rVV10, which isn't counted. In HSE06 at the charges 0 and +1 the empty site lies about 3.6 Å from the Ir's, and not among its nearest at 2.4 Å, so the pair's name fits loosely.", "HSE06": -0.92, "screened hybrid": -0.89, "r²SCAN+rVV10": -0.78, "rev-vdW-DF2": -0.77}, {"member": "Ir_Pd–v_S in PdS₂", "note": "HSE06's gap is 2.19 eV. At the charge +1 the same atoms were 0.2 eV lower as another defect, in r²SCAN+rVV10's rough search, which isn't counted. In HSE06 at the charges 0 and +1 the empty site lies about 3.4 Å from the Ir's, and not among its nearest at 2.3 Å, so the pair's name fits loosely.", "HSE06": -0.89, "screened hybrid": -0.83, "r²SCAN+rVV10": -0.85, "rev-vdW-DF2": -0.88}], "agreement": {"margin": 0.1, "all methods": {"on_each_member's_sign": {"agree": 4, "disagree": 0}, "on_each_pair's_order": {"agree": 1, "disagree": 0, "too_close_to_tell": 5}}, "screened hybrid against HSE06": {"on_each_member's_sign": {"agree": 4, "disagree": 0}, "on_each_pair's_order": {"agree": 2, "disagree": 0, "too_close_to_tell": 4}, "mean_difference": 0.02, "mean_absolute_difference_as_percent_of_the_mean_size": 3.4, "mean_absolute_difference_in_changes_between_members_as_percent_of_their_mean_size": null}, "r²SCAN+rVV10 against HSE06": {"on_each_member's_sign": {"agree": 4, "disagree": 0}, "on_each_pair's_order": {"agree": 1, "disagree": 0, "too_close_to_tell": 5}, "mean_difference": 0.0425, "mean_absolute_difference_as_percent_of_the_mean_size": 6.0, "mean_absolute_difference_in_changes_between_members_as_percent_of_their_mean_size": null}, "rev-vdW-DF2 against HSE06": {"on_each_member's_sign": {"agree": 4, "disagree": 0}, "on_each_pair's_order": {"agree": 3, "disagree": 0, "too_close_to_tell": 3}, "mean_difference": 0.0925, "mean_absolute_difference_as_percent_of_the_mean_size": 10.6, "mean_absolute_difference_in_changes_between_members_as_percent_of_their_mean_size": null}}}, {"quantity": "the (0/-1) level, in eV above the middle of each method's own gap", "methods_and_checks": ["Plane-wave DFT, of single defects or pairs in free-standing monolayers, in cells of 72 to 252 sites at Γ, with no spin–orbit coupling. Each charge's lowest shape and spin was searched for, and charged cells are corrected to a lone defect. HSE06, r²SCAN+rVV10 and rev-vdW-DF2 are relaxed on their own lattices. The screened hybrid, whose exact exchange follows the sheet's screening, is a single point on HSE06's structure. X_Y is X on a site of Y, v a vacancy, ad an adatom and i an interstitial. The levels missed their lab check, by about 15% of the gap against 12 that were measured on substrates, and ordered those no better than chance. HSE06's type of doping was right in 24 of 26 cases. No formation energy was checked against a measurement."], "members": [{"member": "Ir_Pt–v_Se in PtSe₂", "note": "HSE06's gap is 1.98 eV.", "HSE06": 0.19, "screened hybrid": 0.21, "r²SCAN+rVV10": 0.16, "rev-vdW-DF2": 0.19}, {"member": "Ir_Pt–v_S in PtS₂", "note": "HSE06's gap is 2.69 eV.", "HSE06": 0.21, "screened hybrid": 0.18, "r²SCAN+rVV10": 0.15, "rev-vdW-DF2": 0.17}, {"member": "Ir_Pd–v_Se in PdSe₂", "note": "HSE06's gap is 2.21 eV. At the charge 0, r²SCAN+rVV10 has another shape or spin than HSE06, and rev-vdW-DF2 starts from that. At the charge 0 the same atoms were 0.1 eV lower as another defect, in r²SCAN+rVV10, which isn't counted. In HSE06 at the charges 0 and +1 the empty site lies about 3.6 Å from the Ir's, and not among its nearest at 2.4 Å, so the pair's name fits loosely.", "HSE06": 0.61, "screened hybrid": 0.56, "r²SCAN+rVV10": 0.3, "rev-vdW-DF2": 0.21}, {"member": "Ir_Pd–v_S in PdS₂", "note": "HSE06's gap is 2.19 eV. In HSE06 at the charges 0 and +1 the empty site lies about 3.4 Å from the Ir's, and not among its nearest at 2.3 Å, so the pair's name fits loosely.", "HSE06": 0.76, "screened hybrid": 0.71, "r²SCAN+rVV10": 0.54, "rev-vdW-DF2": 0.44}], "agreement": {"margin": 0.1, "all methods": {"on_each_member's_sign": {"agree": 4, "disagree": 0}, "on_each_pair's_order": {"agree": 3, "disagree": 0, "too_close_to_tell": 3}}, "screened hybrid against HSE06": {"on_each_member's_sign": {"agree": 4, "disagree": 0}, "on_each_pair's_order": {"agree": 5, "disagree": 0, "too_close_to_tell": 1}, "mean_difference": -0.0275, "mean_absolute_difference_as_percent_of_the_mean_size": 8.5, "mean_absolute_difference_in_changes_between_members_as_percent_of_their_mean_size": 10.9}, "r²SCAN+rVV10 against HSE06": {"on_each_member's_sign": {"agree": 4, "disagree": 0}, "on_each_pair's_order": {"agree": 5, "disagree": 0, "too_close_to_tell": 1}, "mean_difference": -0.155, "mean_absolute_difference_as_percent_of_the_mean_size": 35.0, "mean_absolute_difference_in_changes_between_members_as_percent_of_their_mean_size": 47.4}, "rev-vdW-DF2 against HSE06": {"on_each_member's_sign": {"agree": 4, "disagree": 0}, "on_each_pair's_order": {"agree": 3, "disagree": 0, "too_close_to_tell": 3}, "mean_difference": -0.19, "mean_absolute_difference_as_percent_of_the_mean_size": 42.9, "mean_absolute_difference_in_changes_between_members_as_percent_of_their_mean_size": 70.1}}}]}